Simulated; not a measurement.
{"formula": "YCuTeS", "space_group": "P2_1/c", "property": "doping limits", "method": {"name": "r²SCAN supercells of the charged native defects, at one k-point, corrected for their size, and set against HSE06's band edges", "program": "VASP 6.6.1, with our DFT code for the band edges and the permittivity, and pydefect 0.10.1 for the correction", "known_error": "Where two crystals' limits differed by 0.75 eV or more, the one with the lower value had reached the higher measured carrier density in 26 of 26 p-type pairs, mostly against three oxides, and 36 of 47 n-type ones, and in wide gaps the limits can be too hopeful by 0.7 eV or more."}, "notes": ["The limits are from vacancies of Y, Cu, Te and S; interstitial Y, Cu, Te and S; the antisites S on Y, S on Cu, Te on Y, Te on Cu, Y on S, Y on Te, Y on Cu, Cu on S, Cu on Te and Cu on Y. Net charges are in brackets, with any spin. With its electrons paired, each is taken at its usual charges, or, if it has none, at growing charges of both signs, up to one that is too great for it, and beyond 4 only as far as its ions' full charges lead. Unpaired electrons are tried where one of those states has a level for them. A listed state needn't be the defect's stable one anywhere in the gap, and at a high charge may include carriers that the host traps beside it. The supercell has 48 atoms, and its images lie 9.7 Å apart. There, at one mean-value k-point, away from Γ, VASP relaxed 103 defect structures with PBEsol, and then, with r²SCAN, each defect's best at each charge that it held. A relaxation stops, often at its first step in the second functional, once it is predicted to gain under 4 meV more in the first or 8 meV in the second, and that gain is counted. One that runs out of steps may have up to 50 meV left. The size correction (after Kumagai and Oba) uses a static permittivity of 20 to 37 by axis.", "A limit is the Fermi level at which the first of these native defects costs nothing, and says nothing of whether a dopant dissolves or is shallow.", "The remaining notes are on the crystal's structure and ground state.", "r²SCAN puts Cu's and Ag's filled d levels too high, so such a compound's gap is typically 0.6 to 1.1 eV too narrow, and can close.", "With spin–orbit coupling a gap in r²SCAN is usually too narrow, so it needn't be nearer the real one than the gap without."], "caution": "Some of these results are doubtful; see the notes after them.", "structure": {"cell": {"a": 6.309, "b": 7.42, "c": 7.441, "beta": 92.73}, "sites": [["Y", "4e", 0.1377, 0.0227, 0.2699], ["Cu", "4e", 0.4229, 0.6543, 0.4637], ["Te", "4e", 0.3791, 0.1115, 0.7242], ["S", "4e", 0.0774, 0.7322, 0.4993]], "relaxed_in": "r²SCAN", "starting_structure": "a guess, made by putting other elements into another crystal's structure, and relaxing or resizing it with learned potentials"}, "values": {"host_band_gap_eV": 1.13, "p_type_limit_above_valence_band_eV": null, "n_type_limit_below_conduction_band_eV": 0.48, "growth_for_these_limits": "the best for each doping"}, "ground_state": {"method": "r²SCAN", "program": "our DFT code", "energy_above_hull_meV_per_atom": 35, "magnetic_order": "none"}, "notes_on_the_results": {"notes": ["Aligned by the mean electrostatic potential, HSE06's valence-band top lies 0.40 eV below r²SCAN's, and its conduction-band bottom 0.03 eV above r²SCAN's, whose gap is 0.71 eV with the supercell's settings. These values leave out spin–orbit coupling, which narrows the ground state's gap by 0.10 eV. The chemical potentials are bounded by the crystal's competing phases, calculated in our DFT code with r²SCAN at 0 K. Any lower form of its own formula is ignored. These energies put the crystal 35 meV per atom above its competing phases of other formulas, so it is taken as level with them, which narrows the chemical potentials' range or fixes them.", "p-type limit: not settled, since the whole cell rearranged around Te on Cu (3+), which might pin first. The structures that did settle put it at −0.44 eV or more, counted from the valence-band top into the gap. Only with the Fermi level at that value would the Te vacancy (2+) cost nothing. This is with chemical potentials, counted from the elements at 0 K, of −3.91 eV for Y, 0.00 eV for Cu, −0.22 eV for Te and −1.41 eV for S, in equilibrium with elemental Cu, solid Cu₇Te₄ from OQMD, solid Y₂TeS₂ from the Materials Project and solid Y₂S₃ (structure by analogy). The limit depends on how stable solid Cu₇Te₄ really is, for which only a predicted structure was used.", "In that growth, with the Fermi level at the valence-band top, the formation energies, in the order in which the donors would pin it, are 0.89 eV for the Te vacancy (2+), 0.45 eV for interstitial Cu (+), 1.26 eV for the S vacancy (2+), 1.33 eV for Y on Cu (2+), 4.59 eV for Y on Te (5+), 2.97 eV for interstitial Y (3+), 3.05 eV for Y on Te (3+), 5.48 eV for Y on S (5+), 4.52 eV for Y on S (4+, spin 1/2), 1.57 eV for Cu on Te (+), 4.94 eV for Y on S (3+, spin 1), 3.63 eV for Y on Te (2+, spin 1/2), 1.87 eV for the S vacancy (+, spin 1/2), 1.90 eV for Cu on S (+), 2.51 eV for Te on Cu (+), 3.00 eV for Te on Y (+), 6.44 eV for Y on S (2+, spin 1/2), 4.57 eV for Y on Te (+) and 7.47 eV for Y on S (+, spin 1). Where a defect costs more at a greater charge, by these energies it never takes that charge with the Fermi level in the gap. For a lower form of Y on S (+, spin 1) there is only a rough estimate from PBEsol, by which it would pin the Fermi level later. Around the Te vacancy (2+), one Cu atom nearby moves 1.3 Å away from the site, and then has 1 S at 2.27 Å and 3 Te at 2.54 to 2.65 Å.", "n-type limit: 0.48 eV, counted from the conduction-band bottom into the gap. With the Fermi level there, the Cu vacancy (−) costs nothing. This is with chemical potentials, counted from the elements at 0 K, of −3.91 eV for Y, 0.00 eV for Cu, −0.22 eV for Te and −1.41 eV for S, in equilibrium with elemental Cu, solid Cu₇Te₄ from OQMD, solid Y₂TeS₂ from the Materials Project and solid Y₂Te₃ from the Materials Project.", "In that growth, with the Fermi level at the conduction-band bottom, the formation energies, in the order in which the acceptors would pin it, are −0.48 eV for the Cu vacancy (−), −0.30 eV for the Y vacancy (3−), 0.21 eV for Cu on Y (2−), 2.40 eV for Te on Y (3−), 2.53 eV for S on Y (3−), 4.22 eV for S on Y (5−), 3.41 eV for S on Y (4−, spin 1/2), 2.19 eV for Te on Y (2−, spin 1/2), 2.37 eV for S on Y (2−, spin 1/2), 1.22 eV for Cu on Y (−, spin 1/2), 2.52 eV for interstitial S (2−), 1.60 eV for Te on Y (−), 2.52 eV for interstitial S (−, spin 1/2), 2.52 eV for S on Y (−), 2.84 eV for Cu on Te (−), 6.19 eV for Y on Te (−) and 8.15 eV for Y on S (−). Where a defect costs more at a greater charge, by these energies it never takes that charge with the Fermi level in the gap. Around the Cu vacancy (−), its nearest S (at first 2.28 Å away) moves by under 0.05 Å on average, its nearest Cu (at first 2.54 Å away) moves by under 0.05 Å on average, and its 3 nearest Te (at first 2.59 to 2.66 Å away) move by up to 0.1 Å outwards and 0.1 Å inwards.", "S on Y (+), S on Cu (3+), S on Cu (+), S on Cu (2+), Te on Y (3+), Te on Y (2+), Y on Te (4+), Cu on S (3+), Cu on S (2+), Cu on Te (3+) and Cu on Te (2+) are left out, since each doesn't hold that charge here, and takes electrons from the valence band or from distant atoms. The S vacancy (2−), the S vacancy (−), the Te vacancy (2−), the Te vacancy (−), interstitial Te (2−), interstitial Te (−), Te on Y (5−), Te on Y (4−), Y on S (3−), Y on S (2−), Y on Te (3−), Y on Te (2−), Cu on S (−), Cu on Te (3−) and Cu on Te (2−) are left out, since each doesn't hold that charge here, and gives electrons to the conduction band or to distant atoms. Whether a defect holds a charge was tested only in PBEsol or r²SCAN, so a state that is left out might be held with the Fermi level between r²SCAN's band edge and HSE06's. A hole or an electron in a wide orbital that is made of a band's own states is taken to move with that band's edge from r²SCAN to HSE06. The formation energies above include that change, which is 0.80 eV for Te on Y (+), 0.80 eV for Te on Cu (+), 0.80 eV for Y on Te (5+), 0.05 eV for Te on Y (3−), 0.05 eV for Y on Te (−), 0.05 eV for Cu on Te (−) and 0.40 eV for Cu on Y (−, spin 1/2)."]}, "run_times": {"this_property": ["Our DFT code, r²SCAN single point (16 atoms, 36 k-points): 15 s on 4 vCPUs (Intel Xeon).", "Our DFT code, HSE06 single point with band energies (16 atoms, 54 k-points, bands at 1 k-point): 4.4 min on 16 vCPUs (AMD EPYC).", "Our DFT code, HSE06 single point (16 atoms, 54 k-points): 3.6 min on 16 vCPUs (AMD EPYC).", "Our DFT code, r²SCAN single point with band energies (16 atoms, 54 k-points, bands at 4 k-points): 19 s on 4 vCPUs (Intel Xeon).", "Our DFT code, r²SCAN DFPT Γ-point phonons, permittivity and Born charges with their ground state (16 atoms, 108 k-points, 441-point k-mesh for the density and further k-points of its own for the field's response): 6.4 min on 16 vCPUs (AMD EPYC).", "pydefect, finite-size charge corrections, 142 runs: 2 to 5 s each on 4 vCPUs, summing to 5.6 min.", "Its runs, timed or not, include those on the perfect crystal, and any on an element, but not those behind its hull of competing phases."]}}